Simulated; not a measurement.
{"formula": "TaPd12Sn3", "space_group": "P4/mmm", "property": "relaxed structure and formation energy", "method": {"name": "r²SCAN", "program": "dft", "known_error": "On alloys and other crystals with few anions or none in our tests, it missed measured formation enthalpies by 0.05 eV per atom and volumes by 1.5% on average. Its competing phases and elements may have used any of our builds. Put on one zero, their energies agreed within 0.13 meV per atom in nine of ten, but about one magnetic run in fifty ended in another state."}, "notes": ["A learned potential took the relaxation's first steps, and DFT finished it. No distortion of lower symmetry was looked for, except any that an order of spins or orbitals brings, so the crystal may be unstable against one.", "The values with spin–orbit coupling rest on a further run, with no atom moved. All the others leave it out.", "The hull is built from a list of measured and predicted phases of these elements, in the same method. Most of those were relaxed by a learned potential and then loosely by DFT, which in a few left the potential's cell as it was.", "In our tests the cohesive energies of 22 transition metals missed by 0.4 eV per atom on average, and a compound carries its elements' errors in proportion.", "The states at the Fermi level are averaged over about 0.1 eV.", "A label such as Pd1 counts that element's sites, in the structure's order.", "The formation energy is relative to bcc Ta, fcc Pd (ferromagnetic in r²SCAN, unlike the real metal; the moments lower that metal by about 10 meV per Pd atom) and grey Sn.", "Our list of phases has no other structure of this formula, so none was compared.", "r²SCAN puts grey tin, the reference for Sn, about 0.1 eV per atom too far below white tin, the metal (against the real difference in Mehl et al., arXiv:2010.07168). So a metal's formation energy can be about 0.1 eV too high for each Sn atom, as our fit to measured intermetallics also finds, with a wide scatter. That changes its energy above the hull only where elemental Sn is a competing phase."], "structure": {"cell": {"a": 3.979, "c": 15.98}, "sites": [["Ta", "1a", 0, 0, 0], ["Pd", "1c", 0.5, 0.5, 0], ["Pd", "1d", 0.5, 0.5, 0.5], ["Pd", "2h", 0.5, 0.5, 0.2452], ["Pd", "4i", 0, 0.5, 0.1179], ["Pd", "4i", 0, 0.5, 0.3738], ["Sn", "1b", 0, 0, 0.5], ["Sn", "2g", 0, 0, 0.252]], "relaxed_in": "r²SCAN", "before_relaxation": {"source": "a calculated one from the Alexandria database", "space_group": "P4/mmm", "cell": {"a": 4.019, "c": 16.109}, "sites": [["Ta", "1a", 0, 0, 0], ["Pd", "1c", 0.5, 0.5, 0], ["Pd", "1d", 0.5, 0.5, 0.5], ["Pd", "2h", 0.5, 0.5, 0.2453], ["Pd", "4i", 0, 0.5, 0.1178], ["Pd", "4i", 0, 0.5, 0.3738], ["Sn", "1b", 0, 0, 0.5], ["Sn", "2g", 0, 0, 0.2516]]}}, "values": {"formation_energy_eV_per_atom": -0.502, "energy_above_hull_meV_per_atom": 0, "cohesive_energy_eV_per_atom": 4.69, "band_gap_eV": 0.0, "states_at_fermi_level_per_eV_per_atom": 0.16, "unenhanced_sommerfeld_coefficient_mJ_per_K2_per_mol_of_atoms": 0.37, "density_g_per_cm3": 11.91, "volume_Å3_per_atom": 15.81, "magnetic_order": "none", "formation_energy_with_spin_orbit_eV_per_atom": -0.498, "band_gap_with_spin_orbit_eV": 0.0, "states_at_fermi_level_with_spin_orbit_per_eV_per_atom": 0.17, "dimensions_of_bonding": 3, "is_polar": false, "nearest_neighbours_Å": {"Pd–Pd": 2.74, "Ta–Pd": 2.74, "Pd–Sn": 2.78}, "neighbours": {"Ta": "12 Pd (8 at 2.74 and 4 at 2.81 Å) [cuboctahedron]", "Pd1": "8 Pd at 2.74 Å and 4 Ta at 2.81 Å [cuboctahedron]", "Pd2, Pd3 and Pd5": "4 Sn at 2.78 to 2.83 Å and 8 Pd at 2.81 to 2.86 Å [cuboctahedron]", "Pd4": "2 Ta at 2.74 Å, 8 Pd (2 at 2.74, 4 at 2.81 and 2 at 2.85 Å) and 2 Sn at 2.92 Å [cuboctahedron]", "Sn1 and Sn2": "12 Pd at 2.78 to 2.92 Å [cuboctahedron]"}, "shortest_distances_of_other_pairs_Å": {"Sn–Sn": 3.96, "Ta–Ta": 3.98}, "lowest_mixture_of_other_formulas": [{"formula": "TaPd15Sn4", "space_group": "P4/mmm", "share_of_atoms": 0.938, "formation_energy_eV_per_atom": -0.503, "structure_is_from": "Alexandria"}, {"formula": "TaPd3", "space_group": "I4/mmm", "share_of_atoms": 0.062, "formation_energy_eV_per_atom": -0.481, "structure_is_from": "the Materials Project"}], "energy_above_that_mixture_meV_per_atom": 0}, "notes_on_the_results": {"notes": ["The relaxed crystal is itself among the listed phases, one from Alexandria.", "No lower state came from starting with parallel spins."]}, "run_times": {"relaxation_and_ground_state": ["The learned potential PET-MAD, first guess at the structure, which DFT may not use (16 atoms): 13 s on 4 vCPUs (AMD EPYC).", "r²SCAN single point, 2 runs (16 atoms): 17 s (32 k-points, spin-polarised) and 19 s (243 k-points, light settings) on 4 vCPUs (Intel Xeon).", "r²SCAN single point, 3 runs (16 atoms): from 9 s (243 k-points, spin-polarised, light settings) to 35 s (864 k-points) on 16 vCPUs, summing to 58 s.", "r²SCAN relaxation (16 atoms, 196 k-points, 5 steps): 19 s on 16 vCPUs (Intel Xeon).", "r²SCAN single point with band energies (16 atoms, 196 k-points, bands at 111 k-points): 63 s on 16 vCPUs (Intel Xeon).", "r²SCAN single point with density of states (16 atoms, 98 k-points, 784-point k-mesh for the density of states): 23 s on 16 vCPUs (Intel Xeon).", "r²SCAN+SOC single point with density of states (16 atoms, 98 k-points, 784-point k-mesh for the density of states): 67 s on 16 vCPUs (Intel Xeon).", "Together these used 65 vCPU-minutes."]}}